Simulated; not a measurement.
{"formula": "C10H15N3O2", "space_group": "P2/c", "property": "electric field gradients and quadrupole couplings", "method": {"name": "r²SCAN+rVV10", "program": "dft", "known_error": "In our tests on 74 crystals, 83 quadrupole couplings of various elements lay typically 10% from the measured ones, and within 25% four times in five, though small ones can be far off."}, "notes": ["The gradients are for atoms at rest. Vzz is the tensor's principal value of largest size. A coupling is the size of eQVzz/h, for the isotope's tabulated quadrupole moment Q (Stone, IAEA, INDC(NDS)-0833, 2021). A site's number counts its element's sites in the structure's order.", "Our tests had no ²H, and no ¹⁴N in a molecule. Where water or a CH₃, NH₃ or NH₄ group turns, a measured coupling is an average, and can be far smaller."], "caution": "Some of these results are doubtful; see the notes after them.", "values": {"sites": {"C1": {"Vzz_1e21_V_per_m2": 3.71, "asymmetry": 0.14}, "C2": {"Vzz_1e21_V_per_m2": 2.89, "asymmetry": 0.36}, "C3": {"Vzz_1e21_V_per_m2": -0.87, "asymmetry": 0.93}, "C4": {"Vzz_1e21_V_per_m2": 2.5, "asymmetry": 0.97}, "C5": {"Vzz_1e21_V_per_m2": 2.98, "asymmetry": 0.1}, "C6": {"Vzz_1e21_V_per_m2": 0.77, "asymmetry": 0.32}, "H1": {"Vzz_1e21_V_per_m2": 2.78, "asymmetry": 0.04, "isotope": "2H", "quadrupole_coupling_size_MHz": 0.192, "highest_NQR_line_MHz": 0.146}, "H2": {"Vzz_1e21_V_per_m2": 2.99, "asymmetry": 0.12, "isotope": "2H", "quadrupole_coupling_size_MHz": 0.206, "highest_NQR_line_MHz": 0.161}, "H3": {"Vzz_1e21_V_per_m2": 3.36, "asymmetry": 0.18, "isotope": "2H", "quadrupole_coupling_size_MHz": 0.232, "highest_NQR_line_MHz": 0.185}, "H4": {"Vzz_1e21_V_per_m2": 2.63, "asymmetry": 0.05, "isotope": "2H", "quadrupole_coupling_size_MHz": 0.182, "highest_NQR_line_MHz": 0.139}, "H5": {"Vzz_1e21_V_per_m2": 2.79, "asymmetry": 0.03, "isotope": "2H", "quadrupole_coupling_size_MHz": 0.193, "highest_NQR_line_MHz": 0.146}, "H6": {"Vzz_1e21_V_per_m2": 2.86, "asymmetry": 0.03, "isotope": "2H", "quadrupole_coupling_size_MHz": 0.198, "highest_NQR_line_MHz": 0.15}, "H7": {"Vzz_1e21_V_per_m2": 2.77, "asymmetry": 0.02, "isotope": "2H", "quadrupole_coupling_size_MHz": 0.191, "highest_NQR_line_MHz": 0.145}, "H8": {"Vzz_1e21_V_per_m2": 2.63, "asymmetry": 0.05, "isotope": "2H", "quadrupole_coupling_size_MHz": 0.182, "highest_NQR_line_MHz": 0.138}, "O": {"Vzz_1e21_V_per_m2": 20.6, "asymmetry": 0.97, "isotope": "17O", "quadrupole_coupling_size_MHz": 12.8, "highest_NQR_line_MHz": 3.39}, "N1": {"Vzz_1e21_V_per_m2": 2.01, "asymmetry": 0.42, "Vzz_axis": "at 31° to its shortest bond (to O)", "isotope": "14N", "quadrupole_coupling_size_MHz": 0.991, "highest_NQR_line_MHz": 0.846}, "N2": {"Vzz_1e21_V_per_m2": -7.41, "asymmetry": 0.46, "Vzz_axis": "at 88° to the line to its nearest atom, an H", "isotope": "14N", "quadrupole_coupling_size_MHz": 3.66, "highest_NQR_line_MHz": 3.17}}}, "structure": {"cell": {"a": 4.988, "b": 9.024, "c": 11.368, "beta": 104.26}, "sites": [["C", "2e", 0, 0.0242, 0.25], ["C", "2e", 0, 0.714, 0.25], ["C", "4g", 0.1415, 0.05, 0.6775], ["C", "4g", 0.1439, 0.2057, 0.6736], ["C", "4g", 0.423, 0.1961, 0.5226], ["C", "4g", 0.4585, 0.3056, 0.052], ["H", "2e", 0, 0.1448, 0.25], ["H", "4g", 0.2508, -0.0113, 0.6223], ["H", "4g", 0.2673, 0.3861, 0.5976], ["H", "4g", 0.2784, 0.1209, 0.4628], ["H", "4g", 0.3132, 0.3812, -0.0062], ["H", "4g", 0.3454, 0.2484, 0.1092], ["H", "4g", 0.3775, 0.3699, 0.3884], ["H", "4g", 0.4123, 0.1274, 0.922], ["O", "4g", 0.1045, 0.4878, 0.1776], ["N", "2e", 0, 0.5588, 0.25], ["N", "4g", 0.2803, 0.2741, 0.6006]], "relaxed_in": "r²SCAN+rVV10", "starting_structure": "a measured one from the Crystallography Open Database"}, "ground_state": {"method": "r²SCAN+rVV10", "program": "dft", "energy_above_hull_meV_per_atom": 248, "magnetic_order": "none"}, "notes_on_the_results": {"notes": ["By Löwdin's projections, N1's p orbital along the axis of Vzz holds 0.97 electrons, and the two across it 1.16 each on average; N2's p orbital along the axis of Vzz holds 1.60 electrons, and the two across it 1.23 each on average. These counts move charge from anions to cations, so they compare only between sites with like neighbours, and to about 0.03 electron. In our tests such counts followed large changes of a gradient, but not always those of about 10%.", "Where the asymmetry is near 1, Vzz's sign and axis say little.", "The remaining notes are on the crystal's structure and ground state.", "Its volume ends 5% smaller than in the measured structure from which it began. The calculation leaves out thermal and zero-point expansion.", "In our tests on crystals of molecules, so narrow a gap in r²SCAN+rVV10 was typically 25 to 40% narrower than HSE06's, which may itself be too narrow."]}, "run_times": {"this_property": ["r²SCAN+rVV10 single point with electric field gradients (60 atoms, 90 k-points): 12 s on 16 vCPUs (AMD EPYC).", "r²SCAN+rVV10 single point (60 atoms, 90 k-points): 24 s on 16 vCPUs (AMD EPYC).", "Together these used 9.6 vCPU-minutes."]}}